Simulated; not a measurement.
{"formula": "ErSb", "space_group": "Fm-3m", "property": "Mössbauer parameters", "of": {"nucleus": "121Sb"}, "method": {"name": "r²SCAN+rVV10", "program": "our DFT code", "known_error": "In our tests its isomer shifts missed 16 measured ones by 0.5 mm/s on average, and its quadrupole couplings missed 83 measured ones of various elements, three of them Sb's, by 10% in the median."}, "notes": ["The parameters are for atoms at rest. Velocities are for the γ ray of 37.13 keV.", "The isomer shift is against InSb, from the density at the nucleus by a straight line that is fitted to the measured shifts of 16 sites. In our tests that line put InSb itself at +0.47 mm/s, and not at zero. How well it ranks similar crystals hasn't been tested. Any hyperfine field from the 4f moments of Er is left out.", "The values leave out spin–orbit coupling.", "The remaining notes are on the crystal's structure and ground state.", "Er is calculated as trivalent, with its 4f electrons held in the core, so their moment and levels are left out. Its PAW file is pslibrary's, regenerated with an added f projector that was set by agreement with VASP.", "The ground state's values with spin–orbit coupling are our DFT code's without it, plus the changes that VASP finds in r²SCAN, since our DFT code can't add it with our PAW files that hold 4f electrons in the core."], "values": {"sites": {"Sb": {"isomer_shift_mm_per_s": 1.54, "quadrupole_coupling_mm_per_s": 0}}}, "structure": {"cell": {"a": 6.107}, "sites": [["Er", "4a", 0, 0, 0], ["Sb", "4b", 0.5, 0.5, 0.5]], "relaxed_in": "r²SCAN+rVV10", "starting_structure": "a measured one from the Crystallography Open Database"}, "ground_state": {"method": "r²SCAN+rVV10", "program": "our DFT code", "energy_above_hull_meV_per_atom": 0, "magnetic_order_without_4f_moments": "none"}, "notes_on_the_results": {"notes": ["By Löwdin's projections, Sb's valence shell holds 1.51 s and 3.97 p electrons. These counts move charge from anions to cations, so they compare only between sites with like neighbours, and to about 0.03 electron. In a few test crystals an s electron was worth about −19 mm/s of shift, and a p electron +1."]}, "run_times": {"this_property": ["Our DFT code, r²SCAN+rVV10 single point with electric field gradients, 2 runs (2 atoms): 7 s (19×19×19 k-mesh) and 11 s (26×26×26 k-mesh) on 4 vCPUs (AMD EPYC).", "Our DFT code, r²SCAN+rVV10 single point (2 atoms, 16×16×16 k-mesh): 6 s on 4 vCPUs (AMD EPYC).", "Together these used 96 vCPU-seconds."]}}